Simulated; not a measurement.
{"material": "amorphous B₇₈H₂₂ at 2.230 g/cm³", "family": "covalent amorphous films", "design": {"base": "B", "second": "H", "second_percent": 22, "third": null, "third_percent": 0, "fourth": null, "fourth_percent": 0, "packing": 102}, "nominal_atomic_percent": {"B": 78.0, "H": 22.0}, "method": "One cell of this glass, which learned potentials quenched from the melt and DFT then relaxed. One cell's values scatter about the glass's. Springs hindered gas molecules from forming while it was hot, and where there is Si they also hinder any O from bonding to C or H. The density is an input. So fast a quench leaves far more dangling bonds than a real film has, and the composition may really crystallise or unmix. VASP then calculated the cells in r²SCAN+rVV10 at one k-point, without spin. A cell counts as relaxed if no force is over 0.15 eV/Å. A learned potential proposes how the ions follow a strain or a field, and directions in which it slides are pinned. That can leave one cell's modulus a fifth too high. The moduli are Voigt's averages, an upper bound. Neighbours are counted within 0.4 Å of the sum of their covalent radii but not across four-membered rings, and their means are over the atoms other than hydrogen. The mean bond length averages each kind of bond's median, and leaves out bonds to hydrogen. The formation energy is from the elements' crystals and molecules, whose runs had their own cutoff and k-meshes, with no correction. The electrons' responses are plain r²SCAN's. The spectrum is of independent electrons on a finer mesh, with the empty bands raised by HSE06's shift. The index is at 633 nm, from ε∞ in a finite field, with that spectrum's dispersion. A defect's absorption can pull a cell's index below √ε∞.", "check_against_measurements": {"summary": "Against measurements on deposited films, at their measured densities, this method's mean error, and its root-mean-square error in a change, were: Young's modulus 15% high and 31% (9 cases, and 4 with no value); index 31% high and 76% (10 cases, and 7 with no value); dielectric constant κ 4% low and 23% (13 cases, and 1 with no value). Over amorphous materials of all sorts, they were 1% high and 2% for 50 bond lengths, and 1% high and 13% for 53 coordination numbers. The index did no better than predicting no change. No formation energy or thermal conductivity was compared.", "properties": {"Young's modulus": {"bar": "missed, with an error in a change of 31%, against a bar of 22% and 143% for predicting no change", "least_change_taken_as_resolved": "37%"}, "dielectric constant κ": {"bar": "missed, with an error in a change of 23%, against a bar of 15% and 40% for predicting no change", "least_change_taken_as_resolved": "27%"}, "mean bond length": {"bar": "missed, with an error in a change of 2.7% among films, against a bar of 2% and 22% for predicting no change", "least_change_taken_as_resolved": "4%"}, "mean coordination number": {"bar": "missed, with an error in a change of 13% (15% among films), against a bar of 10% and 69% for predicting no change", "least_change_taken_as_resolved": "17%"}}, "failed": {"refractive index": "an error in a change of 76%, against a bar of 3.5% and 18% for predicting no change"}}, "caution": "Some of these results are doubtful; see the notes after them.", "atoms_in_the_cell": {"B": 92, "H": 26}, "density_g_per_cm3": 2.23, "youngs_modulus_gpa": 325.767, "mean_coordination": 6.196, "mean_bond_length_angstrom": 1.77, "formation_energy_ev_per_atom": 0.118, "pressure_gpa": 11.083, "bulk_modulus_gpa": 183.339, "shear_modulus_gpa": 135.301, "failures": [], "structure_from_the_learned_potential": {"cubic_cell_side_angstrom": 9.126, "positions_angstrom": {"B": [[0.971, 8.694, 1.135], [3.836, 4.952, 4.021], [7.691, 2.662, 3.245], [0.962, 8.584, 6.895], [3.029, 1.013, 6.763], [0.358, 7.277, 7.738], [1.678, 1.769, 7.792], [2.801, 0.504, 8.551], [6.16, 8.844, 4.94], [4.519, 6.302, 3.077], [9.0, 1.871, 8.485], [8.017, 7.299, 8.545], [3.226, 5.405, 5.524], [2.462, 2.54, 6.236], [1.46, 2.591, 4.915], [4.391, 1.027, 7.756], [8.095, 5.809, 1.001], [4.532, 8.051, 4.987], [8.346, 4.093, 4.082], [8.295, 1.221, 4.085], [3.179, 7.119, 2.113], [3.109, 0.96, 1.389], [3.981, 6.9, 7.646], [4.566, 6.328, 4.866], [3.308, 7.143, 6.075], [1.038, 7.145, 4.068], [3.768, 0.247, 4.073], [5.939, 7.243, 2.255], [3.091, 5.362, 2.582], [7.697, 1.03, 0.264], [1.764, 6.269, 5.657], [3.088, 4.053, 1.492], [1.654, 6.301, 2.532], [7.484, 4.346, 0.287], [1.627, 1.39, 0.494], [6.01, 7.199, 5.662], [7.226, 8.753, 8.569], [4.54, 8.052, 3.157], [7.776, 2.659, 4.938], [6.147, 8.861, 3.076], [9.091, 4.286, 0.964], [4.386, 1.087, 0.307], [4.126, 2.525, 1.394], [7.611, 5.572, 3.948], [1.963, 8.966, 4.054], [0.051, 1.752, 5.465], [2.43, 2.475, 1.755], [2.17, 3.514, 7.783], [1.816, 8.064, 8.582], [2.991, 6.693, 8.989], [7.542, 4.365, 7.681], [6.161, 5.576, 2.998], [6.182, 5.571, 4.833], [3.133, 8.888, 2.568], [7.227, 5.816, 8.539], [7.608, 8.053, 5.529], [1.983, 5.335, 4.071], [0.656, 5.888, 1.23], [1.732, 7.953, 5.547], [9.077, 1.752, 2.697], [1.032, 4.577, 8.469], [0.082, 3.5, 5.485], [4.131, 5.479, 8.67], [7.551, 6.405, 2.453], [7.577, 6.356, 5.488], [9.116, 3.526, 2.686], [3.215, 3.992, 6.528], [1.696, 8.01, 2.52], [0.776, 2.652, 1.468], [7.559, 8.083, 2.469], [0.92, 1.166, 4.063], [8.245, 8.613, 1.013], [0.178, 0.975, 6.976], [8.427, 7.21, 4.014], [0.845, 5.817, 7.037], [0.047, 1.034, 1.098], [7.722, 0.999, 7.668], [3.104, 8.931, 5.58], [1.432, 6.242, 8.728], [4.381, 5.167, 7.038], [7.584, 8.856, 4.005], [4.201, 2.442, 6.729], [8.27, 8.569, 7.03], [0.296, 7.321, 0.338], [2.65, 4.628, 0.004], [4.772, 2.53, 8.574], [3.837, 3.883, 8.068], [0.017, 4.313, 6.996], [0.971, 4.022, 4.072], [8.758, 3.514, 8.566], [8.205, 5.849, 6.978], [1.452, 2.584, 3.177]], "H": [[5.937, 4.562, 2.44], [4.222, 1.34, 4.061], [6.608, 3.82, 0.858], [4.879, 2.33, 2.297], [6.134, 6.197, 8.504], [6.766, 2.663, 5.54], [5.47, 4.953, 6.726], [6.094, 8.49, 8.599], [6.904, 1.663, 0.848], [4.332, 3.877, 4.024], [4.781, 7.689, 7.993], [5.787, 7.189, 6.814], [5.906, 2.795, 8.594], [6.735, 3.789, 7.067], [5.924, 0.717, 5.518], [6.0, 4.487, 5.242], [3.531, 7.25, 0.894], [5.208, 0.342, 0.686], [5.641, 7.299, 1.113], [5.101, 2.508, 5.96], [6.687, 2.681, 2.634], [6.907, 1.607, 7.081], [5.187, 0.284, 7.341], [4.388, 3.873, 1.379], [5.898, 0.749, 2.533], [4.959, 5.467, 0.374]]}}, "structure_relaxed_by_dft": {"cubic_cell_side_angstrom": 9.126, "positions_angstrom": {"B": [[0.63, 8.573, 1.414], [3.837, 4.996, 4.109], [7.721, 2.706, 3.175], [0.476, 8.62, 6.438], [3.008, 1.019, 6.773], [0.421, 7.364, 7.733], [1.643, 1.679, 7.725], [2.84, 0.381, 8.483], [6.219, 8.926, 4.962], [4.541, 6.218, 2.992], [8.979, 1.871, 8.485], [7.99, 7.288, 8.463], [3.216, 5.523, 5.568], [2.437, 2.607, 6.271], [1.48, 2.626, 4.913], [4.419, 0.996, 7.705], [8.142, 5.88, 0.952], [4.533, 8.139, 5.137], [8.347, 4.119, 4.022], [8.31, 1.263, 4.008], [3.179, 7.066, 2.096], [3.046, 0.832, 1.259], [3.95, 6.862, 7.838], [4.574, 6.5, 4.685], [3.16, 7.264, 6.203], [1.034, 7.057, 4.036], [3.787, 0.24, 4.048], [5.948, 7.227, 2.255], [3.141, 5.318, 2.585], [7.651, 1.067, 0.266], [1.734, 6.312, 5.641], [3.177, 3.877, 1.658], [1.68, 6.255, 2.518], [7.516, 4.382, 0.259], [1.633, 1.387, 0.393], [6.026, 7.264, 5.662], [7.158, 8.754, 8.561], [4.517, 7.896, 3.358], [7.759, 2.7, 4.867], [6.129, 8.838, 3.122], [0.012, 4.318, 0.908], [4.429, 0.981, 0.282], [4.185, 2.357, 1.389], [7.601, 5.566, 3.943], [1.977, 8.997, 4.02], [0.037, 1.802, 5.408], [2.385, 2.382, 1.601], [2.153, 3.422, 7.856], [2.549, 7.821, 8.144], [3.039, 6.6, 0.121], [7.535, 4.351, 7.67], [6.192, 5.541, 2.988], [6.18, 5.609, 4.805], [3.111, 8.854, 2.587], [7.177, 5.829, 8.493], [7.678, 8.063, 5.47], [2.0, 5.365, 4.085], [0.738, 5.852, 1.158], [1.642, 7.988, 5.477], [9.111, 1.8, 2.621], [1.07, 4.646, 8.534], [0.074, 3.553, 5.461], [4.094, 5.36, 8.866], [7.543, 6.416, 2.43], [7.578, 6.411, 5.49], [0.037, 3.573, 2.615], [3.263, 4.009, 6.579], [1.687, 7.958, 2.556], [0.678, 2.637, 1.327], [7.554, 8.064, 2.466], [0.983, 1.221, 3.999], [8.153, 8.655, 0.952], [0.051, 1.073, 6.932], [8.437, 7.199, 3.972], [0.851, 5.843, 7.049], [0.066, 1.003, 1.048], [7.614, 1.099, 7.7], [3.068, 8.968, 5.583], [1.459, 6.514, 8.724], [4.298, 5.226, 7.144], [7.601, 8.915, 3.973], [4.215, 2.456, 6.808], [8.173, 8.678, 7.117], [0.169, 7.283, 0.37], [2.656, 4.33, 0.088], [4.831, 2.445, 8.615], [3.863, 3.837, 8.107], [0.028, 4.362, 6.977], [0.996, 4.055, 4.034], [8.789, 3.529, 8.539], [8.215, 5.896, 6.984], [1.506, 2.681, 3.114]], "H": [[5.938, 4.507, 2.471], [4.246, 1.335, 4.048], [6.673, 3.846, 0.865], [4.878, 2.072, 2.314], [6.071, 6.167, 8.458], [6.751, 2.679, 5.467], [5.383, 5.147, 6.759], [6.03, 8.488, 8.577], [6.881, 1.67, 0.909], [4.332, 3.917, 4.118], [4.899, 7.519, 8.023], [5.806, 7.155, 6.796], [5.932, 2.812, 8.691], [6.715, 3.77, 7.074], [5.987, 0.823, 5.493], [5.934, 4.571, 5.283], [3.649, 7.386, 0.944], [5.248, 0.268, 0.721], [5.606, 7.327, 1.124], [5.114, 2.65, 6.048], [6.74, 2.708, 2.534], [6.764, 1.693, 7.156], [5.213, 0.259, 7.275], [4.462, 3.657, 1.666], [5.821, 0.696, 2.565], [4.997, 5.374, 0.492]]}}, "notes_on_the_results": {"known_limit": "A later test found that the cells of amorphous B₇₈H₂₂ at 2.230 g/cm³ (a packing of 102) have partly unmixed. On average, B is 96% of the atoms in a cell's richer half and 60% in the other, where a random mix would give about 84% and 72%. The means over the cells may therefore depend on their size, and needn't be a uniform film's. "}, "run_times": ["melt and quenches on learned NEPs in LAMMPS, and an anneal on PET-MAD-S 1.6, 6 runs (118 atoms): 4,346 to 6,948 s each on 4 vCPUs (AMD EPYC, Intel Xeon).", "r²SCAN+rVV10 relaxation in VASP, 6 runs (118 atoms): 492 to 654 s each on 16 vCPUs (AMD EPYC, Intel Xeon).", "r²SCAN response to a field in VASP, 4 runs (118 atoms): 447 to 1,398 s each on 16 vCPUs (AMD EPYC, Intel Xeon).", "r²SCAN+rVV10 force constants in VASP, 3 runs (118 atoms): 378 to 992 s each on 16 vCPUs (AMD EPYC).", "r²SCAN+rVV10 elastic constants in VASP, 6 runs (118 atoms): 555 to 1,070 s each on 16 vCPUs (AMD EPYC, Intel Xeon).", "HSE06 levels in VASP, 4 runs (118 atoms): 47 to 95 s each on 16 vCPUs (AMD EPYC, Intel Xeon).", "r²SCAN optical spectrum in VASP, 4 runs (118 atoms): 186 to 223 s each on 16 vCPUs (AMD EPYC).", "r²SCAN+rVV10 force constants in VASP, with no result: 471 s on 16 vCPUs (AMD EPYC)."]}